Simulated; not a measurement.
{"property": "hyperfine couplings of a paramagnetic defect, as ESR and ENDOR would see them", "host": "polar orthorhombic HfO₂", "formula": "HfO2", "defect": "Mg on a site of Hf next to Si on a site of Hf", "symbol": "Mg_Hf–Si_Hf", "charge": -3, "spin_S": "1/2", "method": "Every coupling is calculated by DFT, and not measured, in the plane-wave PAW program VASP 6.6.1 (a patched build), with the tensors as in Szász, Hornos, Marsman and Gali (Phys. Rev. B 88, 075202). Each is under its method's name: the screened hybrid HSE06; DD-PBE0, an unscreened hybrid with a share of 1/ε∞ = 0.212 of exact exchange (with ε∞ from r²SCAN in our DFT code); the meta-GGA r²SCAN; or the GGA PBEsol. With less exact exchange a trapped carrier tends to spread further. The cell has 144 sites, on r²SCAN's lattice from our DFT code, with the Γ point alone, a cutoff of 405 eV and the PAW files Hf_sv, Mg_pv, O and Si_GW. The starting structure and the spin came from an earlier search over sites, shapes and spins, in r²SCAN and HSE06 in our DFT code. HSE06 relaxed it at that spin, aiming at forces under 0.05 eV/Å. Each method was then made self-consistent at that one structure and spin, from HSE06's orbitals. The contact term includes VASP's perturbative term for the core's polarisation at O, which VASP finds with a GGA's potential in every method. It leaves out the frozen core's polarisation at Hf, Mg and Si. No quadrupole coupling is given for Hf, as the field gradient there depends too much on the PAW file or on spin–orbit coupling. The calculation is scalar-relativistic, with no spin–orbit coupling, and so has no g shift and no orbital term. It has no vibrations either. Nuclear spins, moments and abundances are from EasySpin's table, after Stone (IAEA INDC(NDS)-0658 and 0650).", "lab_check": "For nuclei other than transition-metal guests' own, the method passed its check against 73 measured couplings of 45 centres: HSE06's median error in a coupling's size was 7%, with 65 within 30%. DD-PBE0's was 7%, r²SCAN's 10% and PBEsol's 19%. HSE06's median error in 16 measured quadrupole couplings' sizes was 8%, and 58 of 71 centres had the point group of their source's model. Signs weren't checked, and many of the measured values were read from abstracts or from others' tables. Another 8 measured centres have no finished calculation.", "known_error": "In tests in HSE06 on a few centres, the largest coupling of the atom with the most spin changed by up to 7% in a cell twice as large (5 centres, in SiC, AlN, Si₃N₄ and HfO₂), by up to 3% with a higher cutoff and finer grids (9 centres), and by under 1% when relaxed further (10). In the first two of those tests, weaker couplings changed by up to 11% and 6%. All of those were at the Γ point. For five more centres in smaller cells of InGaZnO₄, In₂O₃ and ZnO, three of them at a mean-value point, the higher cutoff and finer grids changed none by over 4%. In narrower gaps the spin reaches further, and the errors are larger: for Se⁺ in Si, in PBEsol, 512 sites on a mesh changed the nearest Si's coupling by about 20%, and a weaker one by over a factor of two. Each PAW file was tested on a few small radicals or free ions, against all-electron X2C in PySCF in the same functional, with the coupling's operator by our own code. Each isotope below has VASP's error in a for the worst test with s-like spin, and for the worst with pure p or d spin, whose a comes from polarisation alone, where there was such a test. Those errors are percentages of the all-electron HSE06 value, and a positive one lies on the side away from zero. With p or d spin, much of r²SCAN's and PBEsol's difference from HSE06 in a is this error in the core's treatment, so b and the atoms' spins compare the functionals more fairly. The field gradients weren't tested in that way. Quadrupole couplings of B, Zn, Ga, Ge and In may be somewhat off. Searching 61 defects again, with three times the random moves, found a lower state at 7 of their 183 stable charges (4%).", "definitions": "Couplings are for H = S·A·I, with the state's whole spin S, and include the sign of the isotope's magnetic moment. The isotropic part a is the contact term. The axial part b is half of the dipolar principal value of largest size, so an axial tensor has a + 2b along its axis and a − b across it. At g = 2, 28.0 MHz splits a line by 1 mT. Vzz is the electric field gradient's principal value of largest size, and η is |Vxx − Vyy|/|Vzz|. In the methods other than HSE06, b and Vzz are from the principal values whose axes lie nearest to HSE06's. An atom's spin is the net spin, in electrons, of all the space that is nearer to it than to any other atom, so a vacancy's is shared among its neighbours. The parts by angular momentum are those within its PAW sphere, which misses much of a diffuse orbital and can take in some of a neighbour's. Places are in Å from the defect's middle. They and the axes are in the Cartesian frame of the primitive cell below. A small v is a vacancy.", "notes": ["In the search for starts this host's cell held electrons even around isovalent Zr, so a weakly held electron may be partly the host's own."], "structure_in_HSE06": {"in_words": "One Mg lies on a 7-fold site of Hf, with 7 O at 2.11 to 2.56 Å. One Si lies 0.69 Å from a 7-fold site of Hf, with 3 O at 1.67 to 1.70 Å. Those two atoms are 3.19 Å apart.", "atoms_as_element_x_y_z_spin": ["Mg 1.23 -1.02 0.03 0.00", "Si -1.23 1.02 -0.03 0.61", "O 0.21 0.63 -0.79 0.06", "O -2.27 -0.12 -0.69 0.07", "O -0.96 0.59 1.59 0.04", "O 1.69 -0.01 1.82 0.00", "O 2.91 -0.03 -0.83 0.00", "O -0.29 -2.04 1.15 0.00", "O 2.38 -2.43 1.19 0.00", "O 2.24 -2.47 -1.39 0.00", "O -0.53 -2.14 -1.45 0.00", "O -0.19 3.06 1.23 0.03", "O -3.01 2.67 1.21 0.04", "O -0.25 3.21 -1.49 0.04"]}, "spin_on_all_atoms_by_element": {"HSE06": {"Hf": 0.04, "Mg": 0.0, "O": 0.35, "Si": 0.61}, "DD-PBE0": {"Hf": 0.04, "Mg": 0.0, "O": 0.35, "Si": 0.6}, "r²SCAN": {"Hf": 0.05, "Mg": 0.0, "O": 0.34, "Si": 0.61}, "PBEsol": {"Hf": 0.07, "Mg": 0.0, "O": 0.37, "Si": 0.56}}, "isotopes": {"²⁹Si": {"I": "1/2", "γ/2π_MHz/T": -8.465, "natural_abundance_percent": 4.6832, "tests_on_radicals": {"with s-like spin": {"all_electron_a_in_HSE06_MHz": -416, "VASP's_error_percent": {"HSE06": 1, "r²SCAN": -5, "PBEsol": 2}}, "with pure p spin": {"all_electron_a_in_HSE06_MHz": -145, "VASP's_error_percent": {"HSE06": 3, "r²SCAN": -15, "PBEsol": 8}}, "VASP's_error_in_b_in_HSE06_percent": -1}}, "²⁵Mg": {"I": "5/2", "γ/2π_MHz/T": -2.608, "Q_barn": 0.199, "natural_abundance_percent": 10.0, "tests_on_radicals": {"with s-like spin": {"all_electron_a_in_HSE06_MHz": -177, "VASP's_error_percent": {"HSE06": 0, "r²SCAN": -6, "PBEsol": 0}}, "VASP's_error_in_b_in_HSE06_percent": 1}}, "¹⁷O": {"I": "5/2", "γ/2π_MHz/T": -5.774, "Q_barn": -0.0256, "natural_abundance_percent": 0.038, "tests_on_radicals": {"with s-like spin": {"all_electron_a_in_HSE06_MHz": -275, "VASP's_error_percent": {"HSE06": 3, "r²SCAN": 15, "PBEsol": 6}}, "with pure p spin": {"all_electron_a_in_HSE06_MHz": -58.8, "VASP's_error_percent": {"HSE06": 5, "r²SCAN": 69, "PBEsol": 19}}, "VASP's_error_in_b_in_HSE06_percent": 2}}, "¹⁷⁷Hf": {"I": "7/2", "γ/2π_MHz/T": 1.728, "Q_barn": 3.37, "natural_abundance_percent": 18.6, "tests_on_radicals": {"with pure d spin": "none", "with s-like spin": {"all_electron_a_in_HSE06_MHz": 511, "VASP's_error_percent": {"HSE06": 10, "r²SCAN": 10, "PBEsol": 12}}, "VASP's_error_in_b_in_HSE06_percent": -7}}}, "about_the_shells": "No symmetry was imposed on the runs. The approximate point group has those of the crystal's operations that keep the nearby atoms within 0.07 Å (0.2 Å in a flexible network, if its bonds match), and the main spins and their couplings within 15%, in HSE06 or on a mesh if one was run. Spins and tensors are averaged over it, since the supercell and its k-point often have less symmetry than the defect. Where they split like nuclei by more than that, the group found is too low. A shell is the nuclei of one element that lie about as far from the defect's middle and whose principal values match within about 5% of the largest, by symmetry or by chance. Its values are their mean, and its place, neighbours and axis are those of one of them. Only the defect's own atoms, those with the most spin and the most strongly coupled are given, and none that lies nearly as close to the defect's image in the next cell. The values are for one frozen structure, whose spin can be gathered on fewer atoms than ESR finds. A real centre that hops or tunnels between like distortions shows their average, and one on another of the host's sites may differ.", "approximate_point_group": "C1", "shells": [{"nucleus": "²⁹Si", "count": 1, "role": "the defect's own and the one with the most spin in HSE06", "place_Å": "-1.23 1.02 -0.03", "neighbours": "3 O at 1.67 to 1.70 Å", "spin_on_each_atom": {"HSE06": 0.608, "DD-PBE0": 0.603, "r²SCAN": 0.607, "PBEsol": 0.562}, "spin_in_its_sphere_in_HSE06": {"s": 0.171, "p": 0.173, "d": 0.01}, "isotropic_a_MHz": {"HSE06": -1607, "DD-PBE0": -1597, "r²SCAN": -1601, "PBEsol": -1496}, "axial_b_MHz": {"HSE06": -60.4, "DD-PBE0": -59.8, "r²SCAN": -59.7, "PBEsol": -53.9}, "principal_values_in_HSE06_MHz": [-1728, -1547, -1546], "axis_of_b_in_HSE06": "-0.34 0.93 -0.12"}, {"nucleus": "²⁵Mg", "count": 1, "role": "the defect's own", "place_Å": "1.23 -1.02 0.03", "from_the_nearest_atom_with_the_most_spin_Å": 3.19, "neighbours": "6 O at 2.11 to 2.27 Å", "spin_on_each_atom": {"HSE06": 0.003, "DD-PBE0": 0.003, "r²SCAN": 0.003, "PBEsol": 0.004}, "spin_in_its_sphere_in_HSE06": {"s": 0.001, "p": 0.001}, "isotropic_a_MHz": {"HSE06": -1.47, "DD-PBE0": -1.51, "r²SCAN": -1.5, "PBEsol": -1.82}, "axial_b_MHz": {"HSE06": -0.16, "DD-PBE0": -0.16, "r²SCAN": -0.17, "PBEsol": -0.16}, "principal_values_in_HSE06_MHz": [-1.79, -1.34, -1.28], "axis_of_b_in_HSE06": "-0.48 0.74 -0.46", "quadrupole_coupling_eQVzz/h_MHz": {"HSE06": 4.41, "DD-PBE0": 4.4, "r²SCAN": 4.38, "PBEsol": 4.16}, "η_in_HSE06": 0.95}, {"nucleus": "¹⁷O", "count": 1, "place_Å": "-2.27 -0.12 -0.69", "from_the_nearest_atom_with_the_most_spin_Å": 1.68, "neighbours": "1 Si at 1.68 Å and 2 Hf at 2.17 to 2.21 Å", "spin_on_each_atom": {"HSE06": 0.067, "DD-PBE0": 0.068, "r²SCAN": 0.066, "PBEsol": 0.067}, "spin_in_its_sphere_in_HSE06": {"s": 0.008, "p": 0.048}, "isotropic_a_MHz": {"HSE06": -69.6, "DD-PBE0": -69.2, "r²SCAN": -71.2, "PBEsol": -67.2}, "core's_part_of_a_in_HSE06_MHz": 7.64, "axial_b_MHz": {"HSE06": -10.9, "DD-PBE0": -10.9, "r²SCAN": -10.8, "PBEsol": -10.2}, "principal_values_in_HSE06_MHz": [-91.4, -59.2, -58.2], "axis_of_b_in_HSE06": "0.14 0.98 0.14", "quadrupole_coupling_eQVzz/h_MHz": {"HSE06": 3.12, "DD-PBE0": 3.09, "r²SCAN": 2.94, "PBEsol": 2.85}, "η_in_HSE06": 0.93}, {"nucleus": "¹⁷O", "count": 1, "place_Å": "0.21 0.63 -0.79", "from_the_nearest_atom_with_the_most_spin_Å": 1.67, "neighbours": "1 Si at 1.67 Å, 1 Mg at 2.11 Å and 1 Hf at 2.14 Å", "spin_on_each_atom": {"HSE06": 0.057, "DD-PBE0": 0.057, "r²SCAN": 0.055, "PBEsol": 0.057}, "spin_in_its_sphere_in_HSE06": {"s": 0.005, "p": 0.043}, "isotropic_a_MHz": {"HSE06": -43.0, "DD-PBE0": -42.7, "r²SCAN": -44.5, "PBEsol": -40.0}, "core's_part_of_a_in_HSE06_MHz": 7.22, "axial_b_MHz": {"HSE06": -10.1, "DD-PBE0": -10.0, "r²SCAN": -9.86, "PBEsol": -9.43}, "principal_values_in_HSE06_MHz": [-63.1, -33.4, -32.5], "axis_of_b_in_HSE06": "0.75 -0.64 -0.17", "quadrupole_coupling_eQVzz/h_MHz": {"HSE06": 2.92, "DD-PBE0": 2.89, "r²SCAN": 2.78, "PBEsol": 2.71}, "η_in_HSE06": 0.99}, {"nucleus": "¹⁷O", "count": 1, "place_Å": "-0.96 0.59 1.59", "from_the_nearest_atom_with_the_most_spin_Å": 1.7, "neighbours": "1 Si at 1.70 Å and 2 Hf at 2.08 to 2.23 Å", "spin_on_each_atom": {"HSE06": 0.042, "DD-PBE0": 0.043, "r²SCAN": 0.041, "PBEsol": 0.043}, "spin_in_its_sphere_in_HSE06": {"s": 0.005, "p": 0.029}, "isotropic_a_MHz": {"HSE06": -43.7, "DD-PBE0": -43.6, "r²SCAN": -44.2, "PBEsol": -42.5}, "core's_part_of_a_in_HSE06_MHz": 4.52, "axial_b_MHz": {"HSE06": -6.82, "DD-PBE0": -6.82, "r²SCAN": -6.61, "PBEsol": -6.37}, "principal_values_in_HSE06_MHz": [-57.3, -37.1, -36.6], "axis_of_b_in_HSE06": "0.34 -0.60 0.73", "quadrupole_coupling_eQVzz/h_MHz": {"HSE06": -3.64, "DD-PBE0": -3.62, "r²SCAN": -3.56, "PBEsol": -3.4}, "η_in_HSE06": 1.0}, {"nucleus": "¹⁷O", "count": 1, "place_Å": "-3.01 2.67 1.21", "from_the_nearest_atom_with_the_most_spin_Å": 2.72, "neighbours": "3 Hf at 2.07 to 2.14 Å", "spin_on_each_atom": {"HSE06": 0.045, "DD-PBE0": 0.045, "r²SCAN": 0.043, "PBEsol": 0.046}, "spin_in_its_sphere_in_HSE06": {"s": 0.004, "p": 0.017}, "isotropic_a_MHz": {"HSE06": -39.5, "DD-PBE0": -39.4, "r²SCAN": -42.5, "PBEsol": -37.7}, "core's_part_of_a_in_HSE06_MHz": 2.35, "axial_b_MHz": {"HSE06": -3.86, "DD-PBE0": -3.88, "r²SCAN": -3.87, "PBEsol": -3.64}, "principal_values_in_HSE06_MHz": [-47.3, -35.7, -35.6], "axis_of_b_in_HSE06": "0.63 -0.51 -0.59", "quadrupole_coupling_eQVzz/h_MHz": {"HSE06": -1.43, "DD-PBE0": -1.41, "r²SCAN": -1.39, "PBEsol": -1.2}, "η_in_HSE06": 0.89}, {"nucleus": "¹⁷O", "count": 1, "place_Å": "-0.25 3.21 -1.49", "from_the_nearest_atom_with_the_most_spin_Å": 2.82, "neighbours": "3 Hf at 2.04 to 2.14 Å", "spin_on_each_atom": {"HSE06": 0.039, "DD-PBE0": 0.039, "r²SCAN": 0.038, "PBEsol": 0.039}, "spin_in_its_sphere_in_HSE06": {"s": 0.003, "p": 0.013}, "isotropic_a_MHz": {"HSE06": -23.0, "DD-PBE0": -22.9, "r²SCAN": -25.1, "PBEsol": -21.3}, "core's_part_of_a_in_HSE06_MHz": 2.03, "axial_b_MHz": {"HSE06": -3.25, "DD-PBE0": -3.26, "r²SCAN": -3.35, "PBEsol": -2.96}, "principal_values_in_HSE06_MHz": [-29.5, -19.8, -19.7], "axis_of_b_in_HSE06": "0.63 0.64 -0.44", "quadrupole_coupling_eQVzz/h_MHz": {"HSE06": 1.7, "DD-PBE0": 1.66, "r²SCAN": 1.6, "PBEsol": 1.43}, "η_in_HSE06": 0.68}, {"nucleus": "¹⁷⁷Hf", "count": 1, "place_Å": "-1.83 -1.10 2.42", "from_the_nearest_atom_with_the_most_spin_Å": 3.3, "neighbours": "7 O at 2.08 to 2.21 Å", "spin_on_each_atom": {"HSE06": 0.005, "DD-PBE0": 0.005, "r²SCAN": 0.005, "PBEsol": 0.006}, "spin_in_its_sphere_in_HSE06": {"d": 0.004}, "isotropic_a_MHz": {"HSE06": 8.1, "DD-PBE0": 8.38, "r²SCAN": 8.15, "PBEsol": 10.5}, "axial_b_MHz": {"HSE06": 0.63, "DD-PBE0": 0.65, "r²SCAN": 0.61, "PBEsol": 0.76}, "principal_values_in_HSE06_MHz": [9.36, 7.48, 7.47], "axis_of_b_in_HSE06": "0.71 0.70 0.01"}], "agreement_between_methods": {"about": "Each is against HSE06. The overlap is 1 − Σ|s − s′|/Σ(|s| + |s′|) over all atoms, and is 1 where their spins are the same. The counts and the mean are over the shells above that have a principal value of 5 MHz or more in HSE06, and the mean is of the changes' sizes, in the principal value whose axis lies nearest to that of HSE06's largest. DD-PBE0 has nearly HSE06's share of exact exchange in this host, so their agreement is little test.", "DD-PBE0": {"overlap_of_the_atoms'_spins": 1.0, "shells_with_the_same_sign_of_a": "7 of 7", "same_strongest_shell": true, "mean_change_in_the_largest_principal_value_percent": 1}, "r²SCAN": {"overlap_of_the_atoms'_spins": 0.99, "shells_with_the_same_sign_of_a": "7 of 7", "same_strongest_shell": true, "mean_change_in_the_largest_principal_value_percent": 3}, "PBEsol": {"overlap_of_the_atoms'_spins": 0.95, "shells_with_the_same_sign_of_a": "7 of 7", "same_strongest_shell": true, "mean_change_in_the_largest_principal_value_percent": 9}}, "host_crystal": {"space_group": "Pca2_1", "primitive_cell_Å": ["0.0000 5.0301 0.0000", "0.0000 0.0000 5.0588", "5.2461 0.0000 0.0000"], "supercell_matrix": [[-2, 1, -1], [1, -2, -1], [-1, -2, 1]], "nearest_image_Å": 12.4}, "run_times": ["a rough start in PBEsol or PBEsol+U, an HSE06 relaxation, and the couplings in HSE06 and then in the three other methods, in VASP (144 atoms): 6,330 s on 16 vCPUs (AMD EPYC)."]}